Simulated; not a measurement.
{"formula": "AlF3", "space_group": "P4/mbm", "property": "elastic stiffness", "method": {"name": "r²SCAN, from the stresses under strains of about 1% with the atoms relaxed, at 0 K", "program": "dft", "known_error": "In our tests of r²SCAN on semiconductors and insulators without moments, the bulk modulus was typically 6% from the measured one (167 crystals), and the shear modulus 4%, mostly too high (57)."}, "notes": ["The constants are the independent ones, in Voigt's notation, with x along a and y in the plane of a and b.", "The first three moduli are a polycrystal's, as Hill's means of Reuss's and Voigt's bounds, and they give the sound speeds and the Debye temperature. The hydrostatic bulk modulus is a single crystal's, in the limit of zero pressure. The minimum conductivity is Cahill's estimate of what vibrations alone would carry in the same solid fully disordered, at high temperature, and isn't the crystal's.", "An elastically stable crystal can still have unstable vibrations.", "The remaining notes are on the crystal's structure and ground state.", "The gap of a halide in r²SCAN is typically 25 to 35% too narrow, by our tests."], "structure": {"cell": {"a": 11.488, "c": 3.597}, "sites": [["Al", "2c", 0, 0.5, 0.5], ["Al", "8j", 0.0759, 0.208, 0.5], ["F", "2d", 0, 0.5, 0], ["F", "4h", 0.2845, 0.7845, 0.5], ["F", "8i", 0.0773, 0.2085, 0], ["F", "8j", 0.0002, 0.3446, 0.5], ["F", "8j", 0.0671, 0.8588, 0.5]], "relaxed_in": "r²SCAN", "starting_structure": "a calculated one from the Materials Project"}, "values": {"bulk_modulus_GPa": 120, "shear_modulus_GPa": 76.3, "young_modulus_GPa": 189, "poisson_ratio": 0.24, "elastically_stable": true, "elastic_constants_GPa": {"C11": 228, "C12": 82.0, "C13": 35.9, "C33": 316, "C44": 54.0, "C66": 89.4}, "density_g_per_cm3": 2.94, "hydrostatic_bulk_modulus_GPa": 119, "bulk_modulus_bounds_GPa": [119, 120], "shear_modulus_bounds_GPa": [71.9, 80.7], "universal_anisotropy_index": 0.61, "bulk_over_shear_modulus": 1.57, "young_moduli_along_x_y_z_GPa": [197, 197, 308], "linear_compressibilities_along_x_y_z_per_TPa": [2.94, 2.94, 2.49], "longitudinal_sound_speed_km_per_s": 8.68, "transverse_sound_speed_km_per_s": 5.1, "mean_sound_speed_km_per_s": 5.65, "debye_temperature_K": 737, "minimum_lattice_thermal_conductivity_W_per_m_K": 2.0}, "measured": ["Measured on AlF3 (R-3c): bulk modulus 53.06 GPa (powder, 295 K, diamond-anvil X-ray diffraction).", "Measured on AlF3 (R-3c): density 3.07 g/cm³ (288 to 298 K).", "Measured on AlF3 (trigonal, R-3c): density 3.1 g/cm³."], "ground_state": {"method": "r²SCAN", "program": "dft", "energy_above_hull_meV_per_atom": 15, "magnetic_order": "none"}, "notes_on_the_results": {"notes": ["The remaining notes are on the crystal's structure and ground state.", "The crystal lies 15 meV per atom above another structure of this formula, a measured one (COD 1000467) in space group R-3c."]}, "run_times": {"this_property": ["r²SCAN relaxation in a fixed cell for the elastic constants, 5 runs (40 atoms, 40 k-points): from 10 s (1 step) to 35 s (4 steps) on 16 vCPUs, summing to 2.0 min."]}}